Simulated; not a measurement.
{"formula": "SrMg11Rh", "space_group": "C2/m", "property": "plasma frequency and Fermi velocity", "method": {"name": "r²SCAN", "program": "The DFT code and BoltzTraP2 26.3.1", "known_error": "In our tests on 28 metals, its plasma frequencies missed the measured ones by 13% in the median and were mostly too high, most of all in the magnets Fe and FeSn, at 1.7 and 2.6 times the measured."}, "notes": ["BoltzTraP2 interpolated the bands from 12157 irreducible k-points. The sums over the Fermi surface are at 300 K, without spin–orbit coupling. The plasma frequency is Drude's, unscreened. All electrons are taken to have one mean free path λ, which isn't calculated. Correlations that make electrons heavier are left out."], "values": {"plasma_frequency_eV": 4.0, "rms_fermi_velocity_1e5_m_per_s": 5.11, "resistivity_times_mean_free_path_1e-16_ohm_m2": 17.5, "lowest_plasma_frequency_eV": 3.59, "highest_plasma_frequency_eV": 4.36, "resistivity_times_mean_free_path_along_best_axis_1e-16_ohm_m2": 15.7, "resistivity_times_mean_free_path_along_worst_axis_1e-16_ohm_m2": 20.1}, "structure": {"cell": {"a": 5.741, "b": 14.321, "c": 7.8, "beta": 110.7}, "sites": [["Sr", "2a", 0, 0, 0], ["Mg", "2c", 0, 0, 0.5], ["Mg", "4e", 0.25, 0.25, 0], ["Mg", "8j", 0.0967, 0.3951, 0.2306], ["Mg", "8j", 0.1983, 0.1684, 0.364], ["Rh", "2d", 0, 0.5, 0.5]], "relaxed_in": "r²SCAN", "starting_structure": "a calculated one from the Alexandria database"}, "ground_state": {"method": "r²SCAN", "program": "dft", "energy_above_hull_meV_per_atom": 42, "magnetic_order": "none"}, "notes_on_the_results": {"notes": ["The plasma frequency is 4.36 eV at 5° from [10−1], 4.01 at 23° from [101] and 3.59 along b, with a root mean square of 4.00. On their own k-mesh, these sums have 0.54 states per eV and atom at the Fermi level.", "The resistivity times λ is 15.7 × 10⁻¹⁶ Ω m² at 10° from [10−1], 17.3 at 8° from [101] and 20.1 along b, with a harmonic mean of 17.5."]}, "run_times": {"this_property": ["r²SCAN single point with band energies, 19 runs (13 atoms, 192 k-points): from 14 s (bands at 97 k-points) to 57 s (bands at 1,737 k-points) on 16 vCPUs (AMD EPYC), summing to 12 min.", "BoltzTraP2, band interpolation and Boltzmann transport, 4 runs (13 atoms): from 4 s (8 bands, 97 irreducible k-points) to 18 s (8 bands, 1,525 irreducible k-points) on 4 vCPUs (AMD EPYC), summing to 36 s.", "BoltzTraP2, band interpolation and Boltzmann transport, 2 runs (13 atoms, 9 bands): 71 s (4,365 irreducible k-points) and 7.0 min (12,157 irreducible k-points) on 32 vCPUs.", "Together these used 7.5 vCPU-hours."]}}